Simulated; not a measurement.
{"formula": "Rb2Hg7", "space_group": "P-3m1", "property": "electron–phonon coupling and superconductivity", "method": {"name": "Harmonic phonons and their coupling to the electrons by linear response in PBEsol, with spin–orbit coupling, and then the isotropic Eliashberg equations, with an assumed μ* of 0.13, the conventional value (arXiv:cond-mat/9604124), which we take at the phonons' root mean square energy", "program": "dft", "known_error": "In our tests on 11 heavy superconductors it gave 0.4 to 3.4 times the measured transition temperatures, and typically 0.8 times."}, "notes": ["The mesh of phonons stands for a supercell 13 Å wide. The electrons' smearing of 0.4 eV, with which the phonons were calculated, can hide a weak charge-density wave. For the sums over the Fermi surface, the phonons and their coupling were interpolated onto a much denser mesh.", "Our own script gets the gap at 0 K, which is Δ and not 2Δ, from the isotropic transition by Mitrović's fit, the coherence length from that gap, and the penetration depth from λ and the plasma energy, as means over directions for a crystal without defects.", "It's in PBEsol since we don't run r²SCAN's linear response with spin–orbit coupling."], "caution": "Some of these results are doubtful; see the notes after them.", "values": {"electron_phonon_coupling_lambda": 0.73, "lambda_by_the_element_that_moves": {"Rb": 0.06, "Hg": 0.66}, "three_lowest_branches_share_of_lambda_percent": 29, "most_strongly_coupled_share_of_the_zone_that_gives_half_of_lambda_percent": 47, "superconducting_temperature_K": 1.2, "superconducting_temperature_at_other_mu_star_K": {"0.10": 1.6, "0.16": 0.87}, "superconducting_temperature_anisotropic_K": 1.5, "superconducting_temperature_by_mcmillans_formula_K": 1.3, "superconducting_temperature_by_allen_and_dynes_formula_K": 1.4, "superconducting_gap_meV": 0.19, "gap_spread_percent": 79, "london_penetration_depth_nm": 65, "coherence_length_nm": 470, "sommerfeld_coefficient_with_phonon_enhancement_mJ_per_K2_per_mol_of_formula_units": 12, "states_of_both_spins_at_fermi_level_per_eV_per_atom": 0.33, "plasma_energy_eV": 4.0, "root_mean_square_fermi_speed_1e6_m_per_s": 0.73, "coupling_weighted_logarithmic_mean_phonon_energy_meV": 3.8, "coupling_weighted_root_mean_square_phonon_energy_meV": 4.9, "lambda_times_mean_square_phonon_energy_meV2": 17, "phonon_energy_below_which_half_of_lambda_lies_meV": 3.7, "highest_phonon_energy_meV": 11}, "structure": {"cell": {"a": 7.043, "c": 6.574}, "sites": [["Rb", "2d", "1/3", "2/3", 0.155], ["Hg", "1a", 0, 0, 0], ["Hg", "6i", 0.1801, 0.8199, 0.6643]], "relaxed_in": "r²SCAN", "starting_structure": "a calculated one from the Materials Project"}, "ground_state": {"method": "r²SCAN", "program": "dft", "energy_above_hull_meV_per_atom": 0, "magnetic_order": "none"}, "notes_on_the_results": {"notes": ["The values aren't for the structure given, but for the one to which it relaxes again in PBEsol without spin–orbit coupling, where its volume is 7.7% smaller.", "Phonons under 3.7 meV give half of λ. Phonons this soft may be real, or too soft. In our test, r²SCAN gave Cd such phonons, and over twice its measured λ.", "The anisotropic transition temperature is from equations that let the gap vary over the Fermi surface, and follow the density of states away from the Fermi level. At a quarter of that temperature, the middle 90% of the states at the Fermi level have gaps of 0.16 to 0.33 meV, a spread of 79% of their mean.", "With an eighth of the points on the mesh for the Fermi surface, λ comes out 2% lower, and the transition within 0.1 K. The full mesh's density of states is within 3% of the converged one. The phonons' own mesh wasn't refined. The phonons were calculated directly at none of the wavevectors that would double the primitive cell, so an instability there could be missed."]}, "run_times": {"this_property": ["PBEsol single point, 2 runs (9 atoms): 7 s (48 k-points) and 19 s (486 k-points) on 4 vCPUs (Intel Xeon).", "PBEsol relaxation (9 atoms, 162 k-points, 6 steps): 22 s on 4 vCPUs (Intel Xeon).", "PBEsol+SOC DFPT electron–phonon coupling with its ground state, Boltzmann resistivity and Eliashberg equations (9 atoms, 72 k-points, 9-point q-mesh, 1,944-point fine k- and q-mesh): 97 min on 60 vCPUs (Intel Xeon).", "Together these used 97 vCPU-hours."]}}